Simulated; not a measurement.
{"formula": "ScMoO4Br", "space_group": "C2/m", "property": "spin–orbit splittings at the band edges", "method": {"name": "r²SCAN with spin–orbit coupling", "program": "dft", "known_error": "In our tests on 11 semiconductors with no atom heavier than tellurium, r²SCAN's split-off energies were typically 5% under the measured ones (in Carrier and Wei, arXiv:cond-mat/0403409), while its gaps are usually too narrow, and its spin splittings have had only one test against measurement (Sakano et al., arXiv:1205.3005)."}, "notes": ["The bands, and so the gap, were made self-consistent with spin–orbit coupling, with no atom moved.", "The crystal has an inversion, which with time reversal keeps every level twofold, so no band's spins are split.", "Coordinates of k are in the reciprocal axes of the conventional cell.", "The remaining notes are on the crystal's structure and ground state.", "The gap in r²SCAN is typically 20 to 30% too narrow, by our tests."], "values": {"r²SCAN_gap_without_the_coupling_eV": 2.64, "r²SCAN_gap_with_the_coupling_eV": 2.62, "valence_top_at": "zone-boundary point k = (1, 0, −0.5)", "conduction_bottom_at": "Γ", "valence_spin_splitting_meV": 0, "valence_spin_splitting_coefficient_α_eV_Å": 0, "conduction_spin_splitting_meV": 0, "conduction_spin_splitting_coefficient_α_eV_Å": 0}, "structure": {"cell": {"a": 9.491, "b": 6.973, "c": 9.648, "beta": 119.94}, "sites": [["Sc", "4i", 0.1843, 0, 0.2259], ["Mo", "4i", 0.3707, 0, 0.6705], ["O", "4i", 0.232, 0, 0.4628], ["O", "4i", 0.4294, 0, 0.2992], ["O", "8j", 0.1629, 0.2946, 0.244], ["Br", "4i", 0.1425, 0, 0.9289]], "relaxed_in": "r²SCAN", "starting_structure": "a calculated one from the Alexandria database"}, "ground_state": {"method": "r²SCAN", "program": "dft", "energy_above_hull_meV_per_atom": 3, "magnetic_order": "none"}, "notes_on_the_results": {"notes": ["Without the coupling, neither edge is a threefold level that lies clear of the other bands, so no split-off energy is given."]}, "run_times": {"this_property": ["r²SCAN+SOC single point with band energies (14 atoms, 45 k-points, with a search for the band edges over many further k-points): 12 s on 16 vCPUs (AMD EPYC)."]}}